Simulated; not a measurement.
{"formula": "Li6NClF2", "space_group": "C2/m", "property": "refractive index and optical absorption", "method": {"name": "r²SCAN by independent particles, moved to HSE06's gap, without excitons, local fields, phonons or spin–orbit coupling", "program": "dft", "known_error": "In our tests on 54 crystals with direct gaps over 1.2 eV, it missed the refractive index measured below the gap by 3% on average, while Abbe numbers were about a quarter too high, and absorption near the edge was often only half the measured."}, "notes": ["The onsets share the error of HSE06's gap. In our tests on 150 semiconductors to which it gave 1 to 4 eV, HSE06 missed the measured gap by 0.3 eV on average, and was up to about 1 eV too narrow in ionic ones.", "The remaining notes are on the crystal's structure and ground state.", "The gap in r²SCAN is typically 20 to 30% too narrow, by our tests."], "structure": {"cell": {"a": 10.295, "b": 5.175, "c": 5.373, "beta": 117.03}, "sites": [["Li", "4i", 0.1271, 0, 0.8283], ["Li", "8j", 0.1197, 0.2374, 0.2883], ["N", "2a", 0, 0, 0], ["Cl", "2d", 0, 0.5, 0.5], ["F", "4i", 0.2345, 0, 0.6311]], "relaxed_in": "r²SCAN", "starting_structure": "a calculated one from the Alexandria database"}, "values": {"refractive_index_at_long_wavelengths": 1.69, "electronic_permittivity": 2.85, "refractive_index_at_589_nm": 1.75, "refractive_index_at_589_nm_by_polarisation": {"perpendicular to the ab plane": 1.68, "along b": 1.78, "along a": 1.79}, "birefringence_at_long_wavelengths": 0.078, "birefringence_at_589_nm": 0.107, "abbe_number": 13, "onset_of_direct_absorption_at_1_per_μm_eV": 3.12, "onset_above_band_gap_eV": 0.07, "onset_of_direct_absorption_at_10_per_μm_eV": 4.0, "direct_absorption_at_589_nm_per_μm": 0, "efficiency_of_an_ideal_solar_cell_0.5_μm_thick_by_direct_absorption_percent": 3.3}, "ground_state": {"method": "r²SCAN", "program": "dft", "energy_above_hull_meV_per_atom": 78, "magnetic_order": "none"}, "notes_on_the_results": {"notes": ["Every transition is moved up by 0.72 eV, which makes the least direct gap 3.05 eV, as in HSE06. That is also its band gap.", "The transition across r²SCAN's least direct gap, at Γ, is weak: its Kane energy 2|p|²/m is 0.68 eV, as a mean over polarisations. The first transition at that point whose mean Kane energy is 1 eV or more lies 0.25 eV higher.", "Some polarisation reaches 1 per μm at 3.06 eV, and at 3.34 eV all of them do, a spread of 0.28 eV. The first polarisation lies along b and the last at 14° from c, 90° apart.", "Up to 10 eV, the mean ε₂, smoothed by 0.1 eV, has peaks of 2.6 at 4.9 eV, 2.2 at 5.9 eV and 1.7 at 8.7 eV.", "Sunlight (AM1.5G) offers 1.6 mA/cm² above the band gap of 3.05 eV, of which a film 500 nm thick on a mirror, with no reflection at its front, absorbs 1.3. With only the radiative loss of a perfect absorber with that gap, a film's efficiency would be 3.3%."]}, "run_times": {"this_property": ["HSE06 single point with band energies (10 atoms, 75 k-points, bands at 5 k-points): 12 s on 16 vCPUs (Intel Xeon).", "r²SCAN single point with independent-particle optics (10 atoms, 128 k-points, 51 bands, k·p interpolation between the k-points): 35 s on 4 vCPUs (Intel Xeon).", "r²SCAN single point with independent-particle optics (10 atoms, 128 k-points, 1 k-point for the optics, 15 empty bands): 12 s on 4 vCPUs (Intel Xeon).", "Together these used 6.3 vCPU-minutes."]}}